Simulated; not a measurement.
{"formula": "MnNpI6", "space_group": "P-31m", "property": "band gap", "method": {"name": "HSE06, without phonons or spin–orbit coupling", "program": "dft", "known_error": "We have no test on such magnets, and in our tests on four magnetic dioxides of actinides HSE06 missed the measured gap by 0.3 eV on average."}, "notes": ["Whether the gap is direct is judged in the zone of the magnetic cell, which is twice as large as the crystal's primitive cell and folds its bands.", "Spin–orbit coupling, which is left out, splits a partly filled f shell, and may change this gap markedly.", "The remaining notes are on the crystal's structure and ground state.", "A partly filled 5f shell has several states in r²SCAN, and a calculation can end in one that is up to 0.1 eV per atom above the lowest, with another gap and another ranking of the magnetic orders.", "The ground state's moments on neptunium are the spins alone, without the orbital moments that spin–orbit coupling brings. The real moments on neptunium, and their order, may be quite different, or they may vanish.", "r²SCAN puts the filled 5f levels of neptunium too high and the empty ones too low, so the real gap may be much wider than r²SCAN's, as it was by 1.5 to 2 eV in our tests of three dioxides.", "r²SCAN+U+rVV10 can choose the wrong magnetic order, or give one to a crystal that really has none."], "structure": {"cell": {"a": 7.258, "c": 7.128}, "sites": [["Mn", "1a", 0, 0, 0], ["Np", "1b", 0, 0, 0.5], ["I", "6k", 0.3252, 0, 0.2418]], "relaxed_in": "r²SCAN+U+rVV10 (U = 1.7 eV on Mn)", "starting_structure": "a calculated one from the Alexandria database"}, "values": {"band_gap_eV": 1.95, "gap_type": "indirect, but nearly direct", "least_direct_gap_eV": 1.96, "band_gap_with_spin_orbit_eV": null, "sizes_of_the_largest_moments_within_atomic_spheres_μB": {"Mn": 4.6, "Np": 3.17}}, "ground_state": {"method": "r²SCAN+U+rVV10", "program": "dft", "energy_above_hull_meV_per_atom": 15, "band_gap_eV": 1.07, "band_gap_with_spin_orbit_eV": 1.04, "magnetic_order": "antiferromagnetic"}, "notes_on_the_results": {"notes": ["HSE06 with spin–orbit coupling isn't set up here for magnets. The change that the coupling makes in r²SCAN+U+rVV10 would leave a gap of 1.92 eV, but what it does to this partly filled shell there needn't hold in HSE06.", "The remaining notes are on the crystal's structure and ground state.", "The crystal's relaxation began in space group C2/m with 8 atoms in the primitive cell, and ended within 0.03 Å of the higher symmetry of space group P-31m."]}, "run_times": {"this_property": ["HSE06 single point with band energies (16 atoms, 12 k-points, bands at 9 k-points, spin-polarised): 30 min on 32 vCPUs (Intel Xeon).", "PBEsol+U single point, 2 runs (16 atoms, 4 k-points, spin-polarised): 25 s to 9.8 min each on 4 vCPUs (Intel Xeon).", "PBEsol+U search for the lowest filling of the orbitals (16 atoms, 4 k-points, spin-polarised, light settings): 7.5 min on 4 vCPUs (Intel Xeon).", "HSE06 single point with band energies, with its SCF unconverged, 2 runs (16 atoms, 12 k-points, bands at 9 k-points, spin-polarised): 3.1 to 6.0 min each on 32 vCPUs (Intel Xeon).", "Together these used 22 vCPU-hours."]}}